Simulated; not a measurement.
{"formula": "In4S3", "space_group": "Pnnm", "property": "spin–orbit splittings at the band edges", "method": {"name": "r²SCAN with spin–orbit coupling", "program": "dft", "known_error": "In our tests on 11 semiconductors with no atom heavier than tellurium, r²SCAN's split-off energies were typically 5% under the measured ones (in Carrier and Wei, arXiv:cond-mat/0403409), while its gaps are usually too narrow, and its spin splittings have had only one test against measurement (Sakano et al., arXiv:1205.3005)."}, "notes": ["The bands, and so the gap, were made self-consistent with spin–orbit coupling, with no atom moved.", "The crystal has an inversion, which with time reversal keeps every level twofold, so no band's spins are split.", "Coordinates of k are in the reciprocal axes of the conventional cell."], "caution": "The crystal's structure or ground state is in some doubt; see the notes after the results.", "structure": {"cell": {"a": 12.132, "b": 14.986, "c": 3.9}, "sites": [["In", "4g", 0.0274, 0.1889, 0], ["In", "4g", 0.106, 0.4242, 0], ["In", "4g", 0.1412, 0.0288, 0], ["In", "4g", 0.1618, 0.7062, 0], ["S", "4g", 0.3394, 0.095, 0], ["S", "4g", 0.3368, 0.4242, 0], ["S", "4g", 0.3573, 0.766, 0]], "relaxed_in": "r²SCAN+rVV10", "starting_structure": "a guess, made by putting other elements into another crystal's structure, and relaxing or resizing it with learned potentials"}, "values": {"r²SCAN_gap_without_the_coupling_eV": 0.78, "r²SCAN_gap_with_the_coupling_eV": 0.78, "valence_top_at": "Γ", "conduction_bottom_at": "near k = (0, 0.08, 0)", "valence_spin_splitting_meV": 0, "valence_spin_splitting_coefficient_α_eV_Å": 0, "conduction_spin_splitting_meV": 0, "conduction_spin_splitting_coefficient_α_eV_Å": 0}, "ground_state": {"method": "r²SCAN+rVV10", "program": "dft", "energy_above_hull_meV_per_atom": 21, "magnetic_order": "none"}, "notes_on_the_results": {"notes": ["Without the coupling, neither edge is a threefold level that lies clear of the other bands, so no split-off energy is given.", "The remaining notes are on the crystal's structure and ground state.", "At its size, the gap in r²SCAN+rVV10 is typically 20 to 40% too narrow, by our tests, and can be under half the real one."]}, "run_times": {"this_property": ["r²SCAN single point (28 atoms, 12 k-points): 21 s on 4 vCPUs (AMD EPYC).", "r²SCAN single point (28 atoms, 56 k-points): 14 s on 16 vCPUs (AMD EPYC).", "r²SCAN single point with band energies, 3 runs (28 atoms, 40 k-points): from 14 s (bands at 4 k-points) to 29 s (bands at 64 k-points) on 16 vCPUs (AMD EPYC), summing to 58 s.", "r²SCAN+SOC single point with band energies (28 atoms, 24 k-points, with a search for the band edges over many further k-points): 52 s on 16 vCPUs (AMD EPYC).", "Together these used 34 vCPU-minutes."]}}